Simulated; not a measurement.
{"formula": "NbCrCo", "space_group": "Amm2", "property": "Bader charges", "method": {"name": "r²SCAN, with Bader's analysis of the density", "program": "our DFT code", "known_error": "In our tests on over 100 crystals, our DFT code's and VASP's mean charges of an element differed by 0.01 e in the median, and by about 0.3 e at most, in perchlorates, where our DFT code's match a calculation with all the electrons."}, "notes": ["Sites are numbered by element in the order of the structure's list, and are given only where an element's atoms differ by 0.05 e or more.", "A Bader charge is not an oxidation state: in a salt it's usually smaller, and in an alloy it also counts how the atoms share the space.", "Our own script averages the atoms' charges, and gives any maximum of the density on a bond between two like atoms of a non-metal or metalloid to those atoms.", "Electrons between the atoms, as in an electride, count as an atom's unless the density has a maximum there.", "The remaining notes are on the crystal's structure and ground state.", "r²SCAN puts the magnetic metals Cr, Fe and Co too low in energy beside many of their compounds, so one that has been made can seem unstable, most of all where that element is among its competing phases.", "r²SCAN can give a metal moments that are too large, or that the real one lacks, and can choose the wrong order."], "caution": "The crystal's structure or ground state is in some doubt; see the notes after the results.", "structure": {"cell": {"a": 7.981, "b": 4.808, "c": 8.348}, "sites": [["Nb", "4c", 0.191, 0, 0], ["Nb", "4c", 0.3155, 0, 0.332], ["Cr", "2a", 0, 0, 0.4953], ["Cr", "2b", 0.5, 0, 0.8294], ["Cr", "4d", 0, 0.244, 0.2509], ["Co", "4c", 0.2502, 0, 0.6645], ["Co", "4e", 0.5, 0.246, 0.0797]], "relaxed_in": "r²SCAN", "starting_structure": "a calculated one, made by putting other elements into a structure from the Materials Project or the Crystallography Open Database and relaxing it with the learned potential PET-OMat"}, "values": {"mean_charges_e": {"Nb": 0.84, "Cr": -0.08, "Co": -0.75}, "charges_of_unlike_sites_e": {"Cr1": -0.18, "Cr2": 0.19, "Cr3": -0.17, "Co1": -0.83, "Co2": -0.68}, "mean_basin_volumes_Å3": {"Nb": 14.6, "Cr": 12.2, "Co": 13.3}}, "ground_state": {"method": "r²SCAN", "program": "our DFT code", "energy_above_hull_meV_per_atom": 121, "magnetic_order": "ferromagnetic", "kind_of_order_is_decided_in_this_method": false}, "notes_on_the_results": {"notes": ["The remaining notes are on the crystal's structure and ground state.", "The magnetic order is undecided, since the lowest states are too close to rank with confidence."]}, "run_times": {"this_property": ["Our DFT code, r²SCAN single point with Bader charges (12 atoms, 600 k-points, spin-polarised): 2.6 min on 16 vCPUs (AMD EPYC)."]}}